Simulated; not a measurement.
{"material": "Sn(100) on SiC(11−20) (4H structure)", "family": "metal films on covalent crystals", "design": {"metal": "Sn(100)", "substrate": "4H-SiC(11-20)"}, "interface": "Sn(100) on SiC(11−20) (4H structure)", "metal_structure": "β-tin", "model": "A clean film on a clean face, at 0 K. It is strained to a common cell with at least six of its atoms to a layer, and never to a smaller one or a multiple of that, even where the two lattices match, so it usually meets the face at many different sites. The work of adhesion is the work to part them, or twice the metal's surface energy if that is less. The contact angle follows from it by the Young–Dupré equation.", "method": "r²SCAN+rVV10 with PAW at 450 eV, in the DFT code. The learned potential PET-MAD searched for the face's reconstruction and the film's placing, and DFT relaxed the lowest that it found, with the ceramic's lower half held and the film's outer layers rigid. There is no dipole correction. Each material's crystal and surface energy, and an insulator's band edges, were calculated once beforehand, and aren't among this design's timed runs.", "check_against_measurements": {"summary": "This method failed its check. The work of adhesion was compared with published wetting, mostly read at second hand. Nearly all is of liquid drops, whose works were divided by 0.78, the median ratio of the liquids' measured tensions to the calculated surface energies. On 27 pairs, changes were 0.65 J/m² off, where 0.45 was allowed and predicting none gives 0.61, and the values were 0.7 J/m² too high on average, perhaps because the measured faces were oxidised. Changes of metal on one crystal were 0.44 off, against 0.70, and changes of crystal 0.92, against 0.36. The angle was not scored, and the height and the barrier are unchecked. Only six of the listed crystals were compared, and no film of Sb, Bi or a compound.", "properties": {}}, "caution": "Some of these results are doubtful; see the notes after them.", "work_of_adhesion_J_per_m2": 1.19, "work_to_part_J_per_m2": 1.6, "work_to_part_before_sides_relax_J_per_m2": 2.7, "work_to_part_by_PET_MAD_J_per_m2": 1.22, "given_back_as_sides_relax_J_per_m2": {"film": 0.54, "ceramic": 0.57}, "contact_angle_degrees": 0, "metal_surface_energy_J_per_m2": 0.59, "ceramic_surface_energy_mean_of_both_faces_J_per_m2": 3.26, "first_layer_above_highest_ceramic_atom_angstrom": 2.27, "first_layer_to_nearest_ceramic_atom": {"Sn–Si": {"least_angstrom": 2.68, "mean_angstrom": 2.95, "film_atoms": 12, "film_atoms_near_the_least": 7, "near_means_within_angstrom": 0.35}, "Sn–C": {"least_angstrom": 2.25, "mean_angstrom": 2.71, "film_atoms": 12, "film_atoms_near_the_least": 8, "near_means_within_angstrom": 0.35}}, "in_the_top_angstrom_of_a_cell_of_the_bare_face": "4 C and 4 Si", "area_angstrom2": 107.2, "film_principal_strains": [0.0229, -0.0562], "angle_as_laid_between_film_shortest_in_plane_bond_and_face_shortest_repeat_degrees": 46.4, "k_mesh": [3, 3, 1], "electron_barrier_with_HSE06_edges_eV": 1.48, "ceramic_HSE06_gap_on_its_mesh_eV": 3.14, "barrier_range_over_the_middle_atoms_eV": 0.22, "barrier_definition": "The bulk's HSE06 conduction edge, lined up on the electrostatic potential at the slab's middle atoms, less the slab's r²SCAN+rVV10 Fermi level. The range is the span of those atoms' line-ups. That span is between single sites of a thin, relaxed slab, and isn't the mean's error. In 173 test designs the innermost atoms alone moved the mean by at most about 0.25 eV.", "bulk_HSE06_and_r2SCAN_edges_seconds_on_16_CPUs": 20, "crystals": ["SiC is indexed in P63mc, with a = 3.075 Å, c = 10.067 Å, as DFT relaxed it. It started from the Materials Project's entry mp-11714, which PET-MAD relaxed first."], "structure_relaxed_by_PET_MAD": {"cell_angstrom": [[-10.651, 0.0, 0.0], [-5.326, -10.067, 0.0], [0.0, 0.0, 30.34]], "elements": ["Si", "Si", "Si", "Si", "Si", "Si", "Si", "Si", "C", "C", "C", "C", "C", "C", "C", "C", "Si", "Si", "Si", "Si", "Si", "Si", "Si", "Si", "C", "C", "C", "C", "C", "C", "C", "C", "Si", "Si", "Si", "Si", "Si", "Si", "Si", "Si", "C", "C", "C", "C", "C", "C", "C", "C", "Si", "Si", "Si", "Si", "Si", "Si", "C", "C", "C", "C", "C", "C", "Si", "Si", "C", "C", "Si", "Si", "Si", "Si", "Si", "Si", "Si", "Si", "C", "C", "C", "C", "C", "C", "C", "C", "Si", "Si", "Si", "Si", "C", "C", "C", "C", "Si", "Si", "Si", "Si", "C", "C", "C", "C", "Sn", "Sn", "Sn", "Sn", "Sn", "Sn", "Sn", "Sn", "Sn", "Sn", "Sn", "Sn", "Sn", "Sn", "Sn", "Sn", "Sn", "Sn", "Sn", "Sn", "Sn", "Sn", "Sn", "Sn", "Sn", "Sn", "Sn", "Sn", "Sn", "Sn", "Sn", "Sn", "Sn", "Sn", "Sn", "Sn", "Sn", "Sn", "Sn", "Sn", "Sn", "Sn", "Sn", "Sn", "Sn", "Sn", "Sn", "Sn"], "positions_angstrom": [[-8.155, -0.104, 5.727], [-2.83, -0.104, 5.727], [-7.819, -5.138, 5.728], [-13.144, -5.138, 5.728], [-6.4, -2.604, 5.771], [-11.726, -2.604, 5.771], [-9.574, -7.636, 5.772], [-4.248, -7.636, 5.772], [-7.981, -1.846, 5.5], [-2.655, -1.846, 5.5], [-7.993, -6.879, 5.5], [-13.319, -6.879, 5.5], [-6.244, -4.338, 5.589], [-11.57, -4.338, 5.589], [-9.731, -9.37, 5.589], [-15.056, -9.37, 5.589], [-5.33, -10.048, 7.027], [-10.656, -10.048, 7.027], [-10.645, -5.015, 7.027], [-5.32, -5.015, 7.027], [-8.868, -2.502, 6.996], [-3.543, -2.502, 6.996], [-7.107, -7.535, 6.996], [-12.432, -7.535, 6.996], [-10.629, -1.859, 7.049], [-5.304, -1.859, 7.049], [-10.671, -6.892, 7.049], [-5.346, -6.892, 7.049], [-8.89, -4.386, 7.034], [-3.564, -4.386, 7.034], [-7.086, -9.419, 7.034], [-12.411, -9.419, 7.034], [-7.988, -0.0, 8.603], [-2.663, -0.0, 8.603], [-7.988, -5.033, 8.603], [-2.663, -5.033, 8.603], [-6.213, -2.517, 8.603], [-11.539, -2.517, 8.603], [-9.764, -7.55, 8.603], [-4.438, -7.55, 8.603], [-7.988, -1.887, 8.603], [-2.663, -1.887, 8.603], [-7.988, -6.92, 8.603], [-13.314, -6.92, 8.603], [-6.213, -4.41, 8.603], [-11.539, -4.41, 8.603], [-9.764, -9.443, 8.603], [-15.089, -9.443, 8.603], [-0.003, -0.004, 10.128], [-5.313, 0.002, 10.142], [-10.671, -5.03, 10.154], [-5.315, -5.035, 10.132], [-8.889, -2.523, 10.126], [-3.547, -2.528, 10.135], [-10.661, -1.894, 10.158], [-5.317, -1.884, 10.136], [-10.659, -6.917, 10.134], [-5.31, -6.92, 10.154], [-8.895, -4.413, 10.126], [-3.539, -4.417, 10.163], [-7.082, -7.557, 10.126], [-12.432, -7.536, 10.156], [-7.099, -9.447, 10.132], [-12.411, -9.428, 10.115], [-13.306, -10.051, 11.632], [-7.966, -10.082, 11.687], [-7.989, -5.042, 11.653], [-2.684, -5.02, 11.777], [-6.22, -2.512, 11.673], [-11.541, -2.532, 11.735], [-9.744, -7.555, 11.656], [-4.432, -7.549, 11.732], [-7.97, -1.864, 11.644], [-2.662, -1.892, 11.684], [-7.98, -6.933, 11.651], [-13.31, -6.901, 11.765], [-6.242, -4.394, 11.635], [-11.554, -4.41, 11.742], [-9.74, -9.443, 11.713], [-15.067, -9.429, 11.639], [0.067, -0.045, 13.146], [-5.408, -0.013, 13.193], [-10.575, -5.056, 13.217], [-5.405, -5.055, 13.163], [-10.597, -1.893, 13.216], [-5.379, -1.857, 13.205], [-10.572, -6.901, 13.166], [-5.398, -6.925, 13.219], [-8.884, -2.534, 13.116], [-3.653, -2.498, 13.157], [-7.118, -7.637, 13.17], [-12.303, -7.587, 13.224], [-8.852, -4.37, 13.157], [-3.677, -4.344, 13.236], [-7.017, -9.506, 13.206], [-12.44, -9.422, 13.127], [-9.168, -7.195, 14.935], [-6.28, -2.192, 15.273], [-6.802, -8.737, 16.874], [-3.563, -4.326, 15.574], [-11.275, -4.855, 15.806], [-13.8, -10.072, 14.91], [-10.295, -9.622, 15.917], [-7.501, -4.772, 14.994], [-7.823, -10.795, 14.9], [-4.944, -7.02, 15.428], [-12.785, -7.44, 15.871], [-10.69, -2.04, 15.623], [-12.725, -7.557, 18.852], [-10.118, -2.443, 18.964], [-10.16, -9.332, 18.876], [-7.477, -4.186, 18.83], [-4.897, -5.926, 18.994], [-2.136, -0.96, 18.994], [-10.517, -5.413, 18.643], [-13.061, -10.712, 18.952], [-8.043, -7.172, 19.023], [-5.095, -2.302, 18.952], [-13.215, -4.013, 18.98], [-15.508, -8.97, 19.019], [-9.989, -5.969, 21.906], [-7.327, -0.936, 21.906], [-7.327, -7.647, 21.906], [-4.664, -2.613, 21.906], [-12.652, -4.291, 21.906], [-15.315, -9.324, 21.906], [-10.655, -8.905, 21.906], [-7.992, -3.872, 21.906], [-7.992, -10.583, 21.906], [-5.33, -5.55, 21.906], [-13.318, -7.227, 21.906], [-10.655, -2.194, 21.906], [-12.652, -7.647, 24.84], [-9.989, -2.613, 24.84], [-9.989, -9.324, 24.84], [-7.327, -4.291, 24.84], [-4.664, -5.969, 24.84], [-2.001, -0.936, 24.84], [-10.655, -5.55, 24.84], [-13.318, -10.583, 24.84], [-7.992, -7.227, 24.84], [-5.33, -2.194, 24.84], [-13.318, -3.872, 24.84], [-15.981, -8.905, 24.84]]}, "structure_relaxed_by_DFT": {"cell_angstrom": [[-10.651, 0.0, 0.0], [-5.326, -10.067, 0.0], [0.0, 0.0, 30.34]], "elements": ["Si", "Si", "Si", "Si", "Si", "Si", "Si", "Si", "C", "C", "C", "C", "C", "C", "C", "C", "Si", "Si", "Si", "Si", "Si", "Si", "Si", "Si", "C", "C", "C", "C", "C", "C", "C", "C", "Si", "Si", "Si", "Si", "Si", "Si", "Si", "Si", "C", "C", "C", "C", "C", "C", "C", "C", "Si", "Si", "Si", "Si", "Si", "Si", "C", "C", "C", "C", "C", "C", "Si", "Si", "C", "C", "Si", "Si", "Si", "Si", "Si", "Si", "Si", "Si", "C", "C", "C", "C", "C", "C", "C", "C", "Si", "Si", "Si", "Si", "C", "C", "C", "C", "Si", "Si", "Si", "Si", "C", "C", "C", "C", "Sn", "Sn", "Sn", "Sn", "Sn", "Sn", "Sn", "Sn", "Sn", "Sn", "Sn", "Sn", "Sn", "Sn", "Sn", "Sn", "Sn", "Sn", "Sn", "Sn", "Sn", "Sn", "Sn", "Sn", "Sn", "Sn", "Sn", "Sn", "Sn", "Sn", "Sn", "Sn", "Sn", "Sn", "Sn", "Sn", "Sn", "Sn", "Sn", "Sn", "Sn", "Sn", "Sn", "Sn", "Sn", "Sn", "Sn", "Sn"], "positions_angstrom": [[-8.155, -0.104, 5.727], [-2.83, -0.104, 5.727], [-7.819, -5.138, 5.728], [-13.144, -5.138, 5.728], [-6.4, -2.604, 5.771], [-11.726, -2.604, 5.771], [-9.574, -7.636, 5.772], [-4.248, -7.636, 5.772], [-7.981, -1.846, 5.5], [-2.655, -1.846, 5.5], [-7.993, -6.879, 5.5], [-13.319, -6.879, 5.5], [-6.244, -4.338, 5.589], [-11.57, -4.338, 5.589], [-9.731, -9.37, 5.589], [-15.056, -9.37, 5.589], [-5.33, -10.048, 7.027], [-10.656, -10.048, 7.027], [-10.645, -5.015, 7.027], [-5.32, -5.015, 7.027], [-8.868, -2.502, 6.996], [-3.543, -2.502, 6.996], [-7.107, -7.535, 6.996], [-12.432, -7.535, 6.996], [-10.629, -1.859, 7.049], [-5.304, -1.859, 7.049], [-10.671, -6.892, 7.049], [-5.346, -6.892, 7.049], [-8.89, -4.386, 7.034], [-3.564, -4.386, 7.034], [-7.086, -9.419, 7.034], [-12.411, -9.419, 7.034], [-7.988, -0.0, 8.603], [-2.663, -0.0, 8.603], [-7.988, -5.033, 8.603], [-2.663, -5.033, 8.603], [-6.213, -2.517, 8.603], [-11.539, -2.517, 8.603], [-9.764, -7.55, 8.603], [-4.438, -7.55, 8.603], [-7.988, -1.887, 8.603], [-2.663, -1.887, 8.603], [-7.988, -6.92, 8.603], [-13.314, -6.92, 8.603], [-6.213, -4.41, 8.603], [-11.539, -4.41, 8.603], [-9.764, -9.443, 8.603], [-15.089, -9.443, 8.603], [-0.0, -0.0, 10.128], [-5.311, 0.004, 10.141], [-10.673, -5.03, 10.152], [-5.319, -5.033, 10.133], [-8.887, -2.52, 10.122], [-3.546, -2.524, 10.131], [-10.658, -1.89, 10.15], [-5.316, -1.881, 10.134], [-10.662, -6.915, 10.128], [-5.311, -6.917, 10.151], [-8.897, -4.41, 10.124], [-3.543, -4.413, 10.157], [-7.085, -7.549, 10.123], [-12.434, -7.532, 10.153], [-7.096, -9.442, 10.127], [-12.407, -9.424, 10.11], [-13.31, -10.047, 11.625], [-7.96, -10.081, 11.682], [-7.987, -5.043, 11.651], [-2.686, -5.019, 11.767], [-6.224, -2.513, 11.668], [-11.548, -2.53, 11.722], [-9.736, -7.548, 11.643], [-4.434, -7.551, 11.727], [-7.967, -1.859, 11.636], [-2.662, -1.888, 11.672], [-7.978, -6.931, 11.638], [-13.314, -6.896, 11.749], [-6.243, -4.392, 11.633], [-11.558, -4.403, 11.723], [-9.734, -9.433, 11.697], [-15.066, -9.426, 11.631], [0.065, -0.04, 13.15], [-5.412, -0.012, 13.161], [-10.582, -5.048, 13.206], [-5.41, -5.047, 13.17], [-10.605, -1.888, 13.193], [-5.366, -1.85, 13.188], [-10.565, -6.897, 13.151], [-5.404, -6.914, 13.209], [-8.91, -2.534, 13.082], [-3.647, -2.497, 13.151], [-7.134, -7.633, 13.186], [-12.301, -7.576, 13.208], [-8.846, -4.359, 13.154], [-3.67, -4.345, 13.236], [-7.02, -9.507, 13.195], [-12.442, -9.417, 13.118], [-9.138, -7.135, 14.92], [-6.137, -2.217, 15.306], [-6.859, -8.667, 16.838], [-3.579, -4.328, 15.599], [-11.311, -4.858, 15.777], [-13.757, -10.126, 14.904], [-10.31, -9.574, 15.86], [-7.501, -4.709, 15.036], [-7.813, -10.786, 14.935], [-4.903, -7.063, 15.396], [-12.766, -7.51, 15.867], [-10.704, -2.056, 15.599], [-12.733, -7.523, 18.806], [-10.098, -2.413, 18.835], [-10.174, -9.332, 18.774], [-7.478, -4.167, 18.536], [-4.97, -5.946, 18.845], [-2.117, -0.995, 18.867], [-10.584, -5.364, 18.623], [-13.049, -10.712, 18.762], [-8.146, -7.107, 18.947], [-5.118, -2.301, 18.811], [-13.326, -4.034, 18.873], [-15.483, -8.997, 18.901], [-9.998, -5.96, 21.82], [-7.335, -0.927, 21.82], [-7.335, -7.638, 21.82], [-4.672, -2.604, 21.82], [-12.661, -4.282, 21.82], [-15.324, -9.316, 21.82], [-10.664, -8.896, 21.82], [-8.001, -3.863, 21.82], [-8.001, -10.574, 21.82], [-5.338, -5.541, 21.82], [-13.326, -7.218, 21.82], [-10.664, -2.185, 21.82], [-12.661, -7.638, 24.754], [-9.998, -2.604, 24.754], [-9.998, -9.316, 24.754], [-7.335, -4.282, 24.754], [-4.672, -5.96, 24.754], [-2.01, -0.927, 24.754], [-10.664, -5.541, 24.754], [-13.326, -10.574, 24.754], [-8.001, -7.218, 24.754], [-5.338, -2.185, 24.754], [-13.326, -3.863, 24.754], [-15.989, -8.896, 24.754]]}, "work_of_adhesion_is_capped": "The calculated work to part is larger than the metal's own work of cohesion, so the work of adhesion is the latter. The work to part is the interface's, and a margin of under about 0.1 J/m² doesn't settle which would break first.", "notes_on_the_results": {"warnings": ["The first layer's atoms have moved sideways against one another by 0.7 Å in rms, so that layer has turned or rearranged under the rest of the film, and the results are for that structure. In PET-MAD this placing takes 1.22 J/m² to part, against a median of 1.17 for all 16.", "The first layer has been pulled out of shape. For 3 of its 12 Sn, the nearest atom of the film's other layers is 3.96 to 4.15 Å away, against 3.04 Å as it was laid. Parting the film just behind that layer wasn't calculated."]}, "run_times": ["search of a film's placings with PET-MAD (144 atoms): 139 s on 16 vCPUs (AMD EPYC).", "r²SCAN+rVV10 relaxation of a slab, 6 runs (48 to 144 atoms): 43 to 848 s each on 16 vCPUs (AMD EPYC).", "r²SCAN+rVV10 levels of a slab (144 atoms): 107 s on 16 vCPUs (AMD EPYC)."]}